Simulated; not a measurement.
{"formula": "La2Y3Rh2", "space_group": "C2/m", "property": "orbital make-up of the electronic states", "method": {"name": "r²SCAN, with Löwdin's projections of the states", "program": "our DFT code", "known_error": "In our tests on 61 crystals, our DFT code and VASP agreed within 0.05 eV on a centre and 1 point on a share nine times in ten, but another choice of orbitals often changes a share by 10 to 60% of itself, and typically moves a centre by 0.1 eV, or by 0.3 for an early metal's d and 0.7 for a metal's p."}, "notes": ["Our DFT code projects the states on free atoms' orbitals, made orthogonal by Löwdin's method, and our own script averages over energy, so counts and shares are approximate.", "A shell's centre is the mean energy of the middle 80% of its filled states, over all its element's atoms, and its marks are the means around their 10% and 90% points. Its count includes its share of the bonds, so a formally empty shell has one too.", "Energies are from the Fermi level, and states are counted down to −12 eV, or −17 for La 5d and Y 4d. A shell may have gaps between its marks, so its centre is a mean and needn't be a level. Weight in a distant band can pull a mark far out, and the centre too.", "Densities of states are of both spins, and are converged to about 5%, except beside narrow peaks and in dips. Those at the Fermi level are averaged over about 0.1 eV, so beside a steep edge they take in its tail.", "The rest of the states lies in shells that aren't named, such as most elements' outer s, or in no orbital, as between the atoms. Most metals' empty p shells aren't projected on, so their neighbours' counts and shares take in part of that weight.", "The d shells of La and Y are wide enough to take in part of the neighbours' states, so their weight in the filled states and at the Fermi level can be too high.", "The f shell of La is empty in the free atom, so its count is mixed in from other states, and its weight in the filled states and at the Fermi level depends much on the projection."], "caution": "The crystal's structure or ground state is in some doubt; see the notes after the results.", "structure": {"cell": {"a": 12.432, "b": 3.806, "c": 9.263, "beta": 115.46}, "sites": [["La", "4i", 0.3286, 0, 0.1978], ["Y", "2a", 0, 0, 0], ["Y", "4i", 0.1173, 0, 0.4198], ["Rh", "4i", 0.3206, 0, 0.7552]], "relaxed_in": "r²SCAN", "starting_structure": "a calculated one from the Alexandria database"}, "values": {"filled_shells": {"La 5d": {"electrons_per_atom": 2.3, "centre_eV": -1.62, "lower_mark_eV": -3.2, "upper_mark_eV": -0.2}, "La 4f": {"electrons_per_atom": 0.2, "centre_eV": -1.76, "lower_mark_eV": -3.1, "upper_mark_eV": -0.2}, "Y 4d": {"electrons_per_atom": 1.9, "centre_eV": -1.66, "lower_mark_eV": -3.1, "upper_mark_eV": -0.2}, "Rh 4d": {"electrons_per_atom": 8.4, "centre_eV": -2.7, "lower_mark_eV": -3.3, "upper_mark_eV": -2.0}}, "states_at_the_fermi_level_per_eV_per_atom": 0.9, "mean_states_per_eV_per_atom_in_ranges_from_the_fermi_level": {"−1.5 to 0 eV": 0.74, "−0.3 to 0 eV": 0.89, "0 to 0.3 eV": 1.01, "0 to 1.5 eV": 1.19}, "shares_at_the_fermi_level_percent": {"Y 4d": 39, "La 5d": 37, "Rh 4d": 6, "La 4f": 3, "the rest": 15}, "states_at_the_fermi_level_per_eV_per_atom_of_its_element": {"La 5d": 1.18, "La 4f": 0.1, "Y 4d": 0.82, "Rh 4d": 0.19}}, "ground_state": {"method": "r²SCAN", "program": "our DFT code", "energy_above_hull_meV_per_atom": 15, "magnetic_order": "ferromagnetic", "kind_of_order_is_decided_in_this_method": false}, "notes_on_the_results": {"notes": ["Within 1.5 eV of the Fermi level the density of states, per eV and atom and averaged over about 0.1 eV, is highest (1.48) at +1.45 eV. Within 1.5 eV of the Fermi level it is lowest (0.50) at −0.90 eV.", "The remaining notes are on the crystal's structure and ground state.", "The magnetic order is undecided, since a rougher run with opposed spins, which are slight within the atomic spheres, ended near or below parallel spins and wasn't followed up. DFT often gives a metal weak moments that the real one lacks, so this one's may not be real."]}, "run_times": {"this_property": ["Our DFT code, r²SCAN single point with density of states, 2 runs (7 atoms, 19×19×19 k-mesh for the density of states, spin-polarised): 5.3 min (10×10×10 k-mesh) and 9.2 min (15×15×15 k-mesh) on 16 vCPUs (AMD EPYC)."]}}